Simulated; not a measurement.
{"title": "CCl₄(g) → CCl₃* + Cl*, at two bonded surface atoms (bare In and bare As) on InAs(110)", "sort": "dissociative adsorption", "process": "epitaxy on InAs from the vapour, or its doping, pretreatment or contamination", "equation": "CCl₄(g) → CCl₃* + Cl*", "surface": "InAs(110): unreconstructed, and the face of cleavage rather than the usual one of growth. It is clean. The site is two bonded surface atoms (In and As), which are bare. In the equation, * marks a group on the surface.", "molecules": ["carbon tetrachloride"], "series": [{"series": "dissociative adsorption, as the reaction changes (crystal: InAs; face: (110); cover of the other sites: none; at two bonded surface atoms (bare In and bare As))", "what_changes": "the reaction", "here": "CCl₄(g) → CCl₃* + Cl*"}, {"series": "dissociative adsorption, as the crystal changes (reaction: CCl₄(g) → CCl₃* + Cl*; face: (110); cover of the other sites: none; site: two bonded surface atoms)", "what_changes": "the crystal", "here": "InAs, at two bonded surface atoms (bare In and bare As)"}, {"series": "dissociative adsorption, as the face changes (reaction: CCl₄(g) → CCl₃* + Cl*; crystal: InAs; cover of the other sites: none)", "what_changes": "the face", "here": "(110), at two bonded surface atoms (bare In and bare As)"}], "method": {"slab": "The slab has 5 atomic layers, and was built at the bulk's r²SCAN+rVV10 lattice constants. Its lowest layer is held, as is the underside's ending of H. The top's reconstruction and cover were chosen, and weren't tested against others. For this record DFT relaxed all but the 24 held atoms of the slab's 72 (In₃₀As₃₀H₁₂), in a periodic cell of 12.90 by 12.17 Å at 90° (1.57 nm²) that is 27.5 Å high.", "dft": "Plane-wave PAW DFT in our DFT code, with a cutoff of 510 eV (around which the plane waves fade out), a 2×2 mesh of k-points shifted from Γ by 0.5 and 0.5 of a step, Gaussian smearing of 0.02 eV and a dipole correction. Each gas is one molecule in a box, at the same cutoff. Structures were converged on r²SCAN+rVV10's own forces, to 0.03 eV/Å unless a doubt says otherwise, by our optimiser, in which a learned potential only chooses the next point. Each energy is then a single point with a search for lower electronic states, magnetic ones included. The values in HSE06-D3(BJ), rev-vdW-DF2 and RPBE are such single points on r²SCAN+rVV10's structures, and not those methods' own minima or saddles. RPBE has no dispersion term, so can put a state that dispersion binds, as it does a large adsorbed molecule, far too high.", "search": "Paths were searched with the potential PET-MAD (PET-MAD-S 1.6, learned from r²SCAN without spin), with D3(BJ) added. From 2 choices of reacting atoms it relaxed 94 poses with the bonds half made, tried to climb from 0 of them to saddles, and drove the bonds from 26 other starts, and found 4 paths, repeats included. The choices were of these sorts: CCl₃ goes to the In atom and Cl to the As atom; CCl₃ goes to the As atom and Cl to the In atom. 2 of the lowest paths were then tried in DFT. The record gives one that runs downhill from the gas if there is one, and otherwise the lowest, preferring those without side reactions. Each saddle has a negative curvature in DFT, and was followed down on both sides. A lower path, or another reaction altogether, may exist. Any barrier between the gas and the path's start wasn't searched for in DFT.", "zero_point_terms": "They are harmonic, from the vibrations of 11 atoms at and around the reacting bonds, with all the others held. Each is for r²SCAN+rVV10's own states, and needn't suit a method whose value is between others.", "warnings": "The optimiser's points go through the program's interface for dynamics, which can warn of a trajectory's energy whenever the search jumps to an unrelated structure. A real change of electronic state at a given structure shows against its single point, and is then listed as a doubt."}, "known_errors": ["This sort of step missed our check against measurements. Against 3 measured activation energies of hydrides' and HCl's sticking on Si(001) and Ge(001), with zero-point terms added and the lowest of our mechanisms for each, r²SCAN+rVV10 was off by 0.33 eV on average (98% of their mean size), and too low in each. On the same structures the error was 0.26 eV (77%) in HSE06-D3(BJ), 0.21 eV (62%) in rev-vdW-DF2, 0.19 eV (57%) in RPBE. An apparent activation energy of sticking is only a rough measure of the saddle's energy from the gas.", "In 94 random steps of this kind, a second search with two to four times the tries found a path more than 0.1 eV lower, or one with no barrier, in 6, where barriers averaged 1.0 eV. Six slower ones hadn't ended, and neither search can find a mechanism that wasn't among its routes.", "On our structures, mostly of non-metals, VASP's single points repeated 133 of r²SCAN+rVV10's barriers to 0.008 eV on average (1% of their mean size), and 159 reaction energies to 0.012 eV (1%). A finer k-mesh moved such values by under 0.01 eV on average (under 1%), and by 0.17 eV at most.", "Energies are electronic ones, extrapolated to no smearing, with no zero-point, thermal or entropy terms and no spin–orbit coupling. They hold for this slab and coverage, and the slab's size wasn't varied for this case."], "doubts": ["Some of these results are doubtful; see the notes after them."], "reacting_bonds": {"site_and_mechanism": "CCl₃ goes to the In atom and Cl to the As atom", "bonds_to_form": ["C73–In8", "Cl74–As4"], "bonds_to_break": ["C73–Cl74"]}, "outcome": "Three saddles were found on the path.", "values": [{"quantity": "barrier"}, {"quantity": "saddle's energy from the gas", "definition": "The energy of saddle 1 less that of the reactants apart. It's negative where the saddle lies below the gas's level. In RPBE, another of the path's saddles or minima gives a larger value, which is the one given.", "eV": {"r²SCAN+rVV10": 0.05, "HSE06-D3(BJ)": 0.25, "rev-vdW-DF2": 0.1, "RPBE": 0.94}, "agreement": "The slab's 3 methods with dispersion agree on the sign, and span 0.20 eV. RPBE, without dispersion, has the same sign as r²SCAN+rVV10.", "zero_point_term_to_add_eV": {"r²SCAN+rVV10": -0.02}}, {"quantity": "reverse barrier"}, {"quantity": "largest rise"}, {"quantity": "adsorption energy", "definition": "The energy of the path's start less that of the reactants apart. It's negative where the gas binds, before it reacts. Only places near the reacting sites were searched.", "eV": {"r²SCAN+rVV10": -0.47, "HSE06-D3(BJ)": -0.58, "rev-vdW-DF2": -0.39, "RPBE": 0.26}, "agreement": "The slab's 3 methods with dispersion agree on the sign, and span 0.19 eV, or 40% of r²SCAN+rVV10's value. RPBE, without dispersion, has the opposite sign to r²SCAN+rVV10.", "zero_point_term_to_add_eV": {"r²SCAN+rVV10": 0.01}}, {"quantity": "reaction energy", "definition": "The energy of the path's end less that of the reactants apart. It's negative where the step releases energy. The product is the minimum in which this path ends, and may not be the lowest.", "eV": {"r²SCAN+rVV10": -0.44, "HSE06-D3(BJ)": -0.51, "rev-vdW-DF2": -0.35, "RPBE": 0.64}, "agreement": "The slab's 3 methods with dispersion agree on the sign, and span 0.16 eV, or 36% of r²SCAN+rVV10's value. RPBE, without dispersion, has the opposite sign to r²SCAN+rVV10.", "zero_point_term_to_add_eV": {"r²SCAN+rVV10": -0.01}}, {"quantity": "reaction energy to the lowest product found", "definition": "The same equation's energy, to the lowest product of a separate search over sites and conformers, which a learned potential proposed and DFT relaxed. No path to that product was calculated. This case's series take this value. Its route or site, before it relaxed: CCl₃ goes to the As atom and Cl to the In atom. In it As4 is bonded to C73, In7, In16 and In8; In8 is bonded to Cl74, As5, As20 and As4; C73 is bonded to Cl77, Cl76, Cl75 and As4; Cl74 is bonded to In8.", "eV": {"r²SCAN+rVV10": -2.07, "HSE06-D3(BJ)": -2.24, "rev-vdW-DF2": -1.84, "RPBE": -0.87}, "agreement": "The slab's 3 methods with dispersion agree on the sign, and span 0.40 eV, or 19% of r²SCAN+rVV10's value. RPBE, without dispersion, has the same sign as r²SCAN+rVV10."}], "notes": ["Where two minima follow each other on the path, the saddle between them wasn't located. They can differ in conformation or in bonding.", "HSE06-D3(BJ)'s values are less sure, since the program warned of intermediate 3 (gap may close).", "rev-vdW-DF2's values are less sure, since the program warned of saddle 2 (changed order).", "RPBE's values are less sure, since the program warned of saddle 2 (changed order)."], "states": {"about": "All of these are r²SCAN+rVV10's, unless a key names another method. An atom's number is its place in the cell, and a bonded neighbour is any atom within about 1.3 times the sum of the covalent radii, which at a saddle can be a mere contact. Energies count from the surface before the step, with any arriving gas far away. An imaginary wavenumber is from DFT's curvature along a direction that the optimiser's model gave, so its size is a lower limit. Atoms' moments are Hirshfeld's. A slab's gap and edges are those of the whole thin slab at its k-points, surface states and underside included, so they aren't the material's own. Those points omit Γ, so they can overstate even the slab's gap, and serve only to compare states. Where a molecule has no bound empty level, its LUMO is a state of its box. The dipole is the whole cell's, and is positive where its positive end is on top.", "in_order": [{"state": "the surface before the step", "is": "a minimum", "bonded_neighbours_Å": {"As4": "In7 2.61, In8 2.61, In16 2.65", "In8": "As20 2.60, As5 2.61, As4 2.61"}, "bader_charges_e": {"As4": -0.68, "In8": 0.74}, "gap_eV": {"r²SCAN+rVV10": 1.79, "HSE06-D3(BJ)": 2.13}, "band_edges_from_the_vacuum_eV": {"r²SCAN+rVV10": {"highest_filled": -5.36, "lowest_empty": -3.57}, "HSE06-D3(BJ)": {"highest_filled": -5.51, "lowest_empty": -3.38}}, "dipole_e_Å": 0.12}, {"state": "the arriving gas", "is": "a molecule of CCl₄", "lengths_Å": {"C73–Cl74": 1.77}, "bonded_neighbours_Å": {"C73": "Cl74 1.77, Cl76 1.77, Cl77 1.77, Cl75 1.77", "Cl74": "C73 1.77"}, "bader_charges_e": {"C73": 0.54, "Cl74": -0.13}, "homo_lumo_gap_eV": {"r²SCAN+rVV10": 5.31, "HSE06-D3(BJ)": 6.55}}, {"state": "the path's start", "is": "a minimum", "energy_eV": -0.47, "lengths_Å": {"C73–In8": 5.26, "Cl74–As4": 4.47, "C73–Cl74": 1.8}, "bonded_neighbours_Å": {"As4": "In8 2.60, In7 2.61, In16 2.64", "In8": "As20 2.60, As4 2.60, As5 2.61", "C73": "Cl76 1.76, Cl75 1.76, Cl77 1.77, Cl74 1.80", "Cl74": "C73 1.80"}, "bader_charges_e": {"As4": -0.67, "In8": 0.74, "C73": 0.53, "Cl74": -0.18, "sum over the atoms from the gas": -0.03}, "gap_eV": {"r²SCAN+rVV10": 1.78, "HSE06-D3(BJ)": 2.14}, "dipole_e_Å": 0.33}, {"state": "saddle 1", "is": "a saddle", "energy_eV": 0.05, "lengths_Å": {"C73–In8": 4.34, "Cl74–As4": 3.99, "C73–Cl74": 2.41}, "angles_deg": {"Cl74–C73–In8": 87, "C73–Cl74–As4": 78}, "imaginary_wavenumber_per_cm": 228, "bonded_neighbours_Å": {"As4": "In8 2.59, In16 2.61, In7 2.64", "In8": "As4 2.59, As5 2.61, As20 2.62", "C73": "Cl76 1.70, Cl75 1.70, Cl77 1.72", "Cl74": "In7 2.56"}, "bader_charges_e": {"As4": -0.69, "In8": 0.76, "C73": 0.47, "Cl74": -0.49, "sum over the atoms from the gas": -0.28}, "moments_muB": {"cell": -0.04, "C73": -0.22}, "gap_eV": {"r²SCAN+rVV10": 0.03, "HSE06-D3(BJ)": 0.13}, "dipole_e_Å": 0.39, "other_bonds_since_the_reactants": "In7–Cl74 formed"}, {"state": "intermediate 1", "is": "a minimum", "energy_eV": -0.2, "lengths_Å": {"C73–In8": 3.89, "Cl74–As4": 4.1, "C73–Cl74": 3.38}, "other_bonds_since_the_reactants": "In7–Cl74 and In8–Cl77 formed"}, {"state": "intermediate 2", "is": "a minimum", "energy_eV": -0.31, "lengths_Å": {"C73–In8": 2.89, "Cl74–As4": 4.23, "C73–Cl74": 4.81}, "other_bonds_since_the_reactants": "In7–Cl74 formed"}, {"state": "saddle 2", "is": "a saddle", "energy_eV": -0.27, "lengths_Å": {"C73–In8": 2.58, "Cl74–As4": 4.22, "C73–Cl74": 4.86}, "angles_deg": {"Cl74–C73–In8": 90, "C73–Cl74–As4": 50}, "imaginary_wavenumber_per_cm": 299, "bonded_neighbours_Å": {"As4": "In16 2.62, In8 2.63, In7 2.70", "In8": "C73 2.58, As5 2.59, As4 2.63, As20 2.63", "C73": "Cl75 1.72, Cl76 1.73, Cl77 1.74, In8 2.58", "Cl74": "In7 2.40"}, "bader_charges_e": {"As4": -0.59, "In8": 0.84, "C73": 0.26, "Cl74": -0.64, "sum over the atoms from the gas": -0.77}, "moments_muB": {"cell": -2.0, "As4": -0.69, "C73": -0.34, "Cl75": -0.13, "Cl77": -0.12}, "gap_eV": {"r²SCAN+rVV10": 0.14, "HSE06-D3(BJ)": 0.38}, "dipole_e_Å": -0.03, "other_bonds_since_the_reactants": "In7–Cl74 formed"}, {"state": "intermediate 3", "is": "a minimum", "energy_eV": -0.59, "lengths_Å": {"C73–In8": 2.25, "Cl74–As4": 4.09, "C73–Cl74": 5.13}, "bonded_neighbours_Å": {"As4": "In16 2.62, In8 2.67, In7 2.68", "In8": "C73 2.25, As5 2.60, As4 2.67, As20 2.68", "C73": "Cl75 1.78, Cl76 1.78, Cl77 1.82, In8 2.25", "Cl74": "In7 2.39"}, "bader_charges_e": {"As4": -0.58, "In8": 0.96, "C73": 0.13, "Cl74": -0.63, "sum over the atoms from the gas": -1.21}, "moments_muB": {"cell": 0.0, "As4": 0.67}, "gap_eV": {"r²SCAN+rVV10": 0.09, "HSE06-D3(BJ)": 0.16}, "dipole_e_Å": -0.54, "other_bonds_since_the_reactants": "In7–Cl74 formed"}, {"state": "saddle 3", "is": "a saddle", "energy_eV": -0.01, "lengths_Å": {"C73–In8": 2.28, "Cl74–As4": 2.89, "C73–Cl74": 4.01}, "angles_deg": {"Cl74–C73–In8": 68, "C73–Cl74–As4": 71}, "imaginary_wavenumber_per_cm": 161, "bonded_neighbours_Å": {"As4": "In8 2.66, In16 2.68, In7 3.01", "In8": "C73 2.28, As5 2.64, As4 2.66, As20 2.68", "C73": "Cl75 1.77, Cl76 1.78, Cl77 1.84, In8 2.28", "Cl74": "In7 2.45"}, "bader_charges_e": {"As4": -0.38, "In8": 0.93, "C73": 0.14, "Cl74": -0.54, "sum over the atoms from the gas": -1.11}, "moments_muB": {"cell": 0.01, "As4": 0.31}, "gap_eV": {"r²SCAN+rVV10": 0.06, "HSE06-D3(BJ)": 0.26}, "dipole_e_Å": -0.35, "other_bonds_since_the_reactants": "In7–Cl74 formed"}, {"state": "the path's end", "is": "a minimum", "energy_eV": -0.44, "lengths_Å": {"C73–In8": 2.26, "Cl74–As4": 2.35, "C73–Cl74": 3.93}, "bonded_neighbours_Å": {"As4": "Cl74 2.35, In8 2.66, In16 2.68", "In8": "C73 2.26, As5 2.60, As4 2.66, As20 2.67", "C73": "Cl75 1.78, Cl76 1.79, Cl77 1.83, In8 2.26", "Cl74": "As4 2.35, In7 2.57"}, "bader_charges_e": {"As4": -0.12, "In8": 0.93, "C73": 0.13, "Cl74": -0.52, "sum over the atoms from the gas": -1.12}, "gap_eV": {"r²SCAN+rVV10": 1.63, "HSE06-D3(BJ)": 2.03}, "dipole_e_Å": -0.23, "other_bonds_since_the_reactants": "In7–Cl74 formed, and As4–In7 parted"}]}, "structures": {"about": "Positions in Å of the reacting groups and the atoms that hold them, with the vacuum along +z. The slab is periodic in its plane, so two bonded atoms may be printed a cell apart. The minima and saddles are r²SCAN+rVV10's.", "the path's start": "As4 2.16 4.23 16.27; As5 6.46 4.25 16.28; In7 0.01 5.58 15.62; In8 4.30 5.53 15.56; In16 2.15 2.96 13.95; As20 4.30 7.51 13.87; C73 0.89 7.12 19.23; Cl74 -0.13 7.72 17.87; Cl75 0.54 8.11 20.65; Cl76 0.49 5.43 19.55; Cl77 2.59 7.28 18.79", "saddle 1": "As4 2.15 4.18 16.24; As5 6.45 4.26 16.29; In7 0.05 5.72 15.82; In8 4.28 5.52 15.58; In16 2.13 2.97 13.92; As20 4.28 7.51 13.89; C73 2.36 7.32 19.03; Cl74 0.34 7.42 17.72; Cl75 2.01 8.56 20.14; Cl76 2.32 5.73 19.63; Cl77 3.64 7.68 17.95", "saddle 2": "As4 2.05 4.58 15.86; As5 6.51 4.15 16.28; In7 -0.30 5.91 15.97; In8 4.45 5.65 15.80; In16 2.12 2.93 13.83; As20 4.31 7.50 13.93; C73 4.39 6.50 18.24; Cl74 -0.35 7.48 17.79; Cl75 2.81 7.18 18.36; Cl76 4.66 5.14 19.27; Cl77 5.68 7.67 18.24", "saddle 3": "As4 2.30 4.26 16.33; As5 6.56 3.92 16.21; In7 -0.24 5.74 15.71; In8 4.56 5.63 16.00; In16 2.14 3.14 13.91; As20 4.34 7.41 14.01; C73 5.18 6.77 17.88; Cl74 1.19 6.69 17.45; Cl75 4.28 8.28 18.12; Cl76 4.91 5.70 19.28; Cl77 6.97 7.20 17.85", "the path's end": "As4 2.65 3.97 16.41; As5 6.65 3.88 16.23; In7 -0.55 5.85 15.48; In8 4.71 5.59 15.98; In16 2.12 3.10 13.94; As20 4.36 7.39 14.03; C73 5.12 6.74 17.89; Cl74 1.37 5.78 17.19; Cl75 4.14 8.22 18.04; Cl76 4.78 5.68 19.28; Cl77 6.88 7.22 17.97"}, "notes_on_the_results": {"doubts": ["The total spin changes between saddle 1 and intermediate 1. The crossing between the spin states wasn't calculated, and may lie higher or slow the step.", "The total spin changes between saddle 2 and intermediate 3. The crossing between the spin states wasn't calculated, and may lie higher or slow the step.", "The barrier counts from intermediate 3, in which a bond has already changed, and which lies 0.12 eV below the whole adsorbed gas.", "The program warned of the electronic state or energy of saddle 2 (changed order)."]}, "run_times": ["relaxations with the learned potential PET-MAD and D3(BJ) (72 atoms): 22 s on 8 vCPUs (AMD EPYC).", "search for the step's paths with the learned potential PET-MAD and D3(BJ) (77 atoms): 2,473 s on 16 vCPUs (Intel Xeon).", "r²SCAN+rVV10 relaxation in our DFT code, with the learned potential PET-MAD choosing the steps, 4 runs (72 to 77 atoms): 62 to 119 s each on 16 vCPUs (AMD EPYC, Intel Xeon).", "r²SCAN+rVV10 single point in our DFT code, with a search for lower electronic states, 20 runs (72 to 77 atoms): 103 to 1,597 s each on 16 vCPUs (AMD EPYC, AMD EPYC 9755, Intel Xeon, Intel Xeon 6975P-C, Intel Xeon Platinum 8488C).", "r²SCAN+rVV10 relaxation of a molecule in our DFT code, with the learned potential PET-MAD choosing the steps (5 atoms): 31 s on 8 vCPUs (Intel Xeon).", "r²SCAN+rVV10 single point of a molecule in our DFT code, with a search for lower electronic states (5 atoms): 38 s on 8 vCPUs (Intel Xeon).", "r²SCAN+rVV10 search for saddles and their ends in our DFT code, with the learned potential PET-MAD choosing the steps, 2 runs (77 atoms): 3,344 to 42,461 s each on 16 vCPUs (AMD EPYC, Intel Xeon).", "search for the lowest product with the learned potential PET-MAD and D3(BJ) (77 atoms): 172 s on 16 vCPUs (Intel Xeon).", "rev-vdW-DF2 single point in our DFT code, with a search for lower electronic states, 2 runs (72 to 77 atoms): 68 to 193 s each on 16 vCPUs (AMD EPYC, AMD EPYC 9755).", "RPBE single point in our DFT code, with a search for lower electronic states, 2 runs (72 to 77 atoms): 62 to 92 s each on 16 vCPUs (AMD EPYC).", "HSE06-D3(BJ) single point in our DFT code, with a search for lower electronic states (77 atoms): 27 s on one H100.", "ωB97M-V single point in our DFT code, with a search for lower electronic states (77 atoms): 83 s on one H100.", "rev-vdW-DF2 single point of a molecule in our DFT code, with a search for lower electronic states (5 atoms): 46 s on 8 vCPUs (Intel Xeon).", "RPBE single point of a molecule in our DFT code, with a search for lower electronic states (5 atoms): 25 s on 8 vCPUs (Intel Xeon).", "HSE06-D3(BJ) single point of a molecule in our DFT code, with a search for lower electronic states (5 atoms): 46 s on 8 vCPUs (Intel Xeon).", "HSE06-D3(BJ) single point in our DFT code, with a search for lower electronic states (72 atoms): 30 s on one H200.", "rev-vdW-DF2 single points on 6 structures in our DFT code, with a search for lower electronic states (77 atoms): 1,281 s on 16 vCPUs (AMD EPYC).", "RPBE single points on 6 structures in our DFT code, with a search for lower electronic states (77 atoms): 999 s on 16 vCPUs (AMD EPYC).", "HSE06-D3(BJ) single points on 6 structures in our DFT code, with a search for lower electronic states (77 atoms): 225 s on one H100.", "r²SCAN+rVV10 force constants by finite differences in our DFT code, 7 runs (72 to 77 atoms): 476 to 19,703 s each on 16 vCPUs (AMD EPYC, Intel Xeon).", "r²SCAN+rVV10 force constants by finite differences in our DFT code (5 atoms): 193 s on 8 vCPUs (Intel Xeon)."]}